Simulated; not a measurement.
{"formula": "MnCu4", "space_group": "I4/m", "property": "magnetic ground state among collinear orders", "method": {"name": "r²SCAN", "program": "dft", "known_error": "On metals of V to Ni other than oxides and halides in our tests, it told rightly whether a magnet has a net moment or is an antiferromagnet in 82 of 96, made strong magnets' net moments 14% too large on average, and gave moments to 13 of 22 that have no magnetic order. Its competing phases and elements may have used any of our builds. Put on one zero, their energies agreed within 0.13 meV per atom in nine of ten, but about one magnetic run in fifty ended in another state."}, "notes": ["The moments are spins alone, and a site's is that within a sphere whose radius is about 0.4 of its atom's shortest bond.", "Moments that are too large can reverse the polarisation's sign, as they do in iron.", "In our tests r²SCAN made most magnetic metals' net moments too large, a few by over half. A weak moment can be several times too large, and even a large one may not be real."], "caution": "Some of these results are doubtful; see the notes after them.", "structure": {"cell": {"a": 5.789, "c": 3.593}, "sites": [["Mn", "2a", 0, 0, 0], ["Cu", "8h", 0.1973, 0.4013, 0]], "relaxed_in": "r²SCAN", "starting_structure": "a calculated one from the Alexandria database"}, "values": {"magnetic_order": "ferromagnetic", "kind_of_order_is_decided_in_this_method": true, "net_moment_μB_per_formula_unit": 4.03, "magnetisation_T": 0.78, "site_moments_μB": {"Mn": 3.83, "Cu": 0.05}, "spin_polarisation_at_fermi_level_percent": -6, "list_of_orders": [{"order": "parallel spins", "energy_meV_per_magnetic_atom": 0}, {"order": "spins opposed in half of the Mn–Mn pairs at 3.59 Å, 1/4 at 4.47 Å and 1/4 at 5.79 Å", "energy_meV_per_magnetic_atom": 101}, {"order": "spins opposed in none of the Mn–Mn pairs at 3.59 Å, half at 4.47 Å and all at 5.79 Å", "energy_meV_per_magnetic_atom": 113}, {"order": "spins opposed in all of the Mn–Mn pairs at 3.59 Å, half at 4.47 Å and half at 5.79 Å", "energy_meV_per_magnetic_atom": 135}]}, "ground_state": {"method": "r²SCAN", "program": "dft", "energy_above_hull_meV_per_atom": 0}, "notes_on_the_results": {"notes": ["By their coarse meshes of k-points, the list's energies can be several meV off.", "The polarisation is averaged over about 0.1 eV, and is negative since it favours the minority spin.", "This is the lowest state found from seven collinear starts. The list's distances and energies, per Mn, are from rougher runs with fewer k-points, on the structure relaxed from parallel spins. With the two compared states relaxed and with the full k-points, the best other state of short period (spins opposed in none of the pairs at 3.59 Å, half at 4.47 Å and all at 5.79 Å) lies 112 meV per Mn higher. An order that turns over less often, as with two layers up and two down, or unevenly, as with one spin in four, lies closer to parallel spins, at +101 meV per Mn in the rougher runs, but isn't counted as the best other state. The list leaves out further states, from +140 up."]}}